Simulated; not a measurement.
{"material": "RuZn₃ on 4H-SiC(000-1)", "family": "contacts to silicon carbide", "design": {"semiconductor": "4H-SiC", "face": "(000-1)", "contact": "RuZn3"}, "name": "RuZn₃ on 4H-SiC(000-1)", "semiconductor": "4H-SiC", "semiconductor_face": "(000-1)", "contact": "RuZn3", "contact_structure": "relaxed from COD 7007706", "contact_space_group": "I4/mmm", "spin": "none, so any magnetic order is left out", "terminating_element": null, "segregated_element": null, "method": "Periodic cells of alternating semiconductor and contact, each with two interfaces and its own orientation of the contact, which takes the strain. The learned potential PET-MAD chose each cell's endings and arrangement. Our DFT code then relaxed all but the semiconductor's middle in r²SCAN (PAW, 480 eV). A barrier joins r²SCAN's Fermi level to the bulk's HSE06 band edges through the electrostatic potential in that middle, with spin–orbit coupling in the valence edge. It is the named face's, and the interface energy is the mean of that face's and the opposite one's. The interface energy is against the bulk semiconductor and the strained contact, whose strain energy is the learned potential's, at the chemical potentials given, which are in the middle of any range that is left free, and against the pure element for any added atoms. That with no reservoir has each cell at the potentials that favour it least, of those that the two crystals allow. A relaxation has settled once its forces are under 0.12 eV/Å and the next step promises under 0.03 eV, or once they are under 0.35 eV/Å and two steps have gained under 0.03 eV.", "check_against_measurements": {"summary": "This method failed its comparison with measurements on such contacts. Against 8 published barriers of cleanly laid or reacted contacts on bare 6H-SiC, it was 0.39 eV off (root mean square), and 0.18 eV too high on average. Seven more, on oxygen-covered 3C-SiC, were 0.71 eV too low. Over all 15, the difference between two contacts was 0.51 eV off, which is worse than the 0.41 eV of predicting none, and had the right sign in only 12 of 23 pairs that differ by 0.2 eV or more. Most compounds, and interface energies, are unchecked. The calculated gaps are 0.11 to 0.14 eV under the measured ones in Hara's thesis (Kyoto University). So these values are this method's, and aren't known to be a real contact's.", "properties": {}}, "notes": ["with one cell, the barrier is that of the arrangement found, and another search could give a different one", "on this polar face the barrier is rough, as the potential's slope in the semiconductor's middle is followed in a straight line to the face", "every interface is clean and at 0 K; the search lets the outer 3 to 4 Å of each crystal mix, which for a reactive metal can take up most or all of the contact, as that may be only 11 Å thick", "the search is short and can miss the lowest arrangement, and the barriers have no image lowering or band bending", "the k-mesh is shifted to leave out the zone's centre, so states at a band's very edge aren't sampled; a negative barrier means that the Fermi level lies in the band, and its size is rough", "VASP supplied the band edges' small steps from the k-mesh to the true extrema, and the spin–orbit shift", "the search could add or remove outer atoms, so the element that meets the contact needn't be the one that usually ends this face"], "electron_barrier_eV": 1.5, "hole_barrier_eV": 1.64, "hse06_band_gap_eV": 3.14, "interface_energy_J_per_m2": 1.29, "interface_energy_with_no_reservoir_J_per_m2": 1.58, "values_are": "means over the cells", "cells_without_a_result": 0, "barrier_standard_error_eV": 0.27, "barrier_standard_error_is": "from the 0.27 eV by which such a contact's cells usually scatter", "chemical_potentials_against_the_elements_eV": {"Si": -0.36, "C": -0.36, "Ru": -0.34, "Zn": -0.11}, "cells": [{"contact_face": "(001)", "contact_strains_percent": [0.6, -3.2], "area_angstrom2": 41.0, "formula": "C40Ru15Si44Zn46", "electron_barrier_eV": 1.5, "hole_barrier_eV": 1.64, "interface_energy_J_per_m2": 1.29, "rough_electron_barrier_at_the_opposite_face_eV": 1.89, "k_mesh": [6, 4, 1], "largest_force_eV_per_angstrom": 0.094, "relaxation_settled": true, "thickest_mixed_layer_angstrom": 0.1, "contact_atoms": 61, "contact_atoms_over_3.6_angstrom_from_the_semiconductors": 48, "structure_from_the_learned_potential": {"lattice_angstrom": [[4.614, 2.664, 0.0], [-6.152, 5.327, 0.0], [-3.486, 0.243, 42.021]], "species": ["Ru", "Ru", "Ru", "Zn", "Zn", "Zn", "Zn", "Zn", "Zn", "Zn", "Zn", "Zn", "Si", "Si", "Si", "Si", "Si", "C", "C", "C", "C", "C", "Si", "Si", "Si", "Si", "Si", "C", "C", "C", "C", "C", "Si", "Si", "Si", "Si", "Si", "C", "C", "C", "C", "C", "Si", "Si", "Si", "Si", "Si", "C", "C", "C", "C", "C", "Si", "Si", "Si", "Si", "Si", "C", "C", "C", "C", "C", "Si", "Si", "Si", "Si", "Si", "C", "C", "C", "C", "C", "Si", "Si", "Si", "Si", "Si", "C", "C", "C", "C", "C", "Si", "Si", "Si", "Si", "Si", "C", "C", "C", "C", "C", "Si", "Si", "Si", "Zn", "Si", "Ru", "Ru", "Ru", "Zn", "Zn", "Zn", "Zn", "Zn", "Zn", "Zn", "Zn", "Zn", "Zn", "Zn", "Zn", "Ru", "Ru", "Ru", "Zn", "Zn", "Zn", "Zn", "Zn", "Zn", "Ru", "Ru", "Ru", "Zn", "Zn", "Zn", "Zn", "Zn", "Zn", "Zn", "Zn", "Zn", "Zn", "Zn", "Zn", "Ru", "Ru", "Ru", "Zn", "Zn", "Zn", "Zn", "Zn", "Zn"], "cartesian_positions_angstrom": [[-1.789, 6.062, -14.836], [0.694, 1.568, -14.808], [1.709, 5.129, -14.809], [-0.581, 3.802, -14.706], [3.011, 2.912, -14.705], [-4.123, 4.713, -14.691], [-1.369, 7.828, -12.826], [-0.052, 5.548, -12.824], [1.286, 3.304, -12.81], [-1.102, 2.114, -12.812], [-3.618, 6.43, -12.75], [-2.381, 4.289, -12.751], [1.552, 2.686, -10.407], [-3.074, 5.332, -10.406], [-1.541, 7.987, -10.404], [-1.513, 2.671, -10.406], [-0.008, 5.331, -10.403], [1.533, 0.898, -9.772], [-3.072, 3.548, -9.772], [3.084, 3.554, -9.752], [-1.543, 6.214, -9.754], [0.004, 3.562, -9.751], [-4.614, 6.22, -7.878], [-3.074, 3.553, -7.878], [3.077, 3.556, -7.871], [-1.542, 6.216, -7.872], [0.002, 3.555, -7.87], [-4.614, 4.442, -7.258], [-3.078, 7.105, -7.25], [0.001, 1.779, -7.25], [1.539, 4.443, -7.249], [-1.539, 4.441, -7.249], [0.001, 1.778, -5.354], [-4.613, 4.442, -5.358], [-3.076, 7.105, -5.354], [1.538, 4.443, -5.354], [-1.538, 4.441, -5.354], [1.538, 0.889, -4.721], [-3.077, 3.554, -4.721], [-1.538, 6.217, -4.722], [3.076, 3.553, -4.721], [0.0, 3.553, -4.721], [1.538, 0.888, -2.832], [-3.076, 3.552, -2.832], [-1.538, 6.215, -2.832], [3.076, 3.552, -2.832], [0.0, 3.552, -2.832], [-3.076, 5.327, -2.209], [-1.538, 2.664, -2.209], [0.0, 5.327, -2.209], [0.0, 0.0, -2.209], [1.538, 2.664, -2.209], [-3.076, 5.327, -0.315], [-1.538, 2.664, -0.315], [0.0, 5.327, -0.315], [0.0, 0.0, -0.315], [1.538, 2.664, -0.315], [1.538, 0.888, 0.315], [-3.076, 3.552, 0.315], [-1.538, 6.215, 0.315], [3.076, 3.552, 0.315], [0.0, 3.552, 0.315], [1.538, 0.888, 2.203], [-3.076, 3.552, 2.203], [-1.538, 6.215, 2.203], [3.076, 3.552, 2.203], [0.0, 3.552, 2.203], [0.0, 1.776, 2.826], [-4.614, 4.44, 2.826], [-3.076, 7.103, 2.826], [1.538, 4.44, 2.826], [-1.538, 4.44, 2.826], [-0.007, 1.774, 4.724], [-4.616, 4.444, 4.714], [-3.08, 7.106, 4.73], [1.546, 4.435, 4.723], [-1.534, 4.439, 4.711], [1.525, 0.892, 5.365], [-3.077, 3.556, 5.325], [-1.537, 6.216, 5.348], [3.081, 3.542, 5.398], [0.008, 3.549, 5.344], [-3.064, 3.548, 7.197], [-1.536, 6.204, 7.23], [-0.02, 3.548, 7.227], [1.518, 0.885, 7.25], [3.093, 3.569, 7.323], [-1.537, 2.691, 7.827], [-3.088, 5.344, 7.822], [0.015, 5.309, 7.823], [1.524, 2.667, 7.903], [-1.522, 7.944, 7.956], [-3.311, 5.27, 9.681], [0.133, 5.465, 9.69], [1.427, 2.742, 9.75], [-1.869, 3.071, 9.761], [-1.107, 7.573, 9.807], [-1.641, 5.587, 11.263], [1.398, 1.115, 11.323], [1.342, 4.312, 11.409], [3.453, 2.793, 11.578], [-0.717, 2.785, 11.823], [-3.847, 4.089, 11.917], [-3.311, 5.995, 13.582], [1.272, 2.679, 13.593], [-1.063, 7.288, 13.609], [-0.077, 4.882, 13.598], [-2.316, 3.545, 13.727], [-1.068, 1.325, 13.802], [0.908, 1.005, 15.563], [-1.683, 5.418, 15.557], [1.678, 4.409, 15.572], [-3.994, 4.102, 15.715], [-0.621, 3.08, 15.719], [3.22, 2.314, 15.732], [-0.989, 1.381, 17.594], [-3.506, 5.846, 17.56], [0.029, 4.935, 17.537], [1.316, 2.714, 17.537], [-1.192, 7.179, 17.568], [-2.28, 3.603, 17.588], [-0.452, 3.174, 19.398], [3.114, 2.269, 19.398], [-4.051, 4.052, 19.409], [0.813, 0.943, 19.566], [-1.742, 5.387, 19.567], [1.846, 4.498, 19.565], [-0.98, 1.391, 21.46], [-3.548, 5.828, 21.462], [0.056, 4.948, 21.462], [1.328, 2.722, 21.462], [-1.242, 7.161, 21.462], [-2.25, 3.616, 21.462], [-0.456, 3.169, 23.355], [3.112, 2.27, 23.354], [-4.048, 4.056, 23.355], [0.799, 0.934, 23.52], [-1.736, 5.387, 23.521], [1.853, 4.506, 23.521], [-2.26, 3.603, 25.361], [1.335, 2.726, 25.34], [-1.232, 7.16, 25.367], [0.044, 4.942, 25.361], [-0.973, 1.391, 25.367], [-3.533, 5.83, 25.34]]}, "structure_relaxed_in_r2scan": {"lattice_angstrom": [[4.614, 2.664, 0.0], [-6.152, 5.327, 0.0], [-3.486, 0.245, 42.016]], "species": ["Ru", "Ru", "Ru", "Zn", "Zn", "Zn", "Zn", "Zn", "Zn", "Zn", "Zn", "Zn", "Si", "Si", "Si", "Si", "Si", "C", "C", "C", "C", "C", "Si", "Si", "Si", "Si", "Si", "C", "C", "C", "C", "C", "Si", "Si", "Si", "Si", "Si", "C", "C", "C", "C", "C", "Si", "Si", "Si", "Si", "Si", "C", "C", "C", "C", "C", "Si", "Si", "Si", "Si", "Si", "C", "C", "C", "C", "C", "Si", "Si", "Si", "Si", "Si", "C", "C", "C", "C", "C", "Si", "Si", "Si", "Si", "Si", "C", "C", "C", "C", "C", "Si", "Si", "Si", "Si", "Si", "C", "C", "C", "C", "C", "Si", "Si", "Si", "Zn", "Si", "Ru", "Ru", "Ru", "Zn", "Zn", "Zn", "Zn", "Zn", "Zn", "Zn", "Zn", "Zn", "Zn", "Zn", "Zn", "Ru", "Ru", "Ru", "Zn", "Zn", "Zn", "Zn", "Zn", "Zn", "Ru", "Ru", "Ru", "Zn", "Zn", "Zn", "Zn", "Zn", "Zn", "Zn", "Zn", "Zn", "Zn", "Zn", "Zn", "Ru", "Ru", "Ru", "Zn", "Zn", "Zn", "Zn", "Zn", "Zn"], "cartesian_positions_angstrom": [[-1.931, 5.97, -14.848], [0.765, 1.626, -14.783], [1.792, 5.168, -14.787], [-0.521, 3.836, -14.692], [3.074, 2.942, -14.694], [-4.241, 4.65, -14.686], [-1.378, 7.817, -12.835], [-0.073, 5.543, -12.833], [1.323, 3.325, -12.788], [-1.062, 2.133, -12.783], [-3.622, 6.422, -12.778], [-2.397, 4.288, -12.785], [1.545, 2.705, -10.398], [-3.074, 5.334, -10.412], [-1.553, 7.98, -10.412], [-1.496, 2.648, -10.398], [-0.018, 5.323, -10.414], [1.529, 0.899, -9.79], [-3.069, 3.542, -9.796], [3.085, 3.547, -9.733], [-1.546, 6.211, -9.754], [0.002, 3.564, -9.735], [-4.617, 6.22, -7.885], [-3.073, 3.549, -7.887], [3.079, 3.55, -7.86], [-1.543, 6.213, -7.874], [0.0, 3.557, -7.862], [-4.613, 4.44, -7.261], [-3.079, 7.1, -7.243], [0.003, 1.778, -7.241], [1.54, 4.444, -7.242], [-1.542, 4.439, -7.243], [0.002, 1.776, -5.351], [-4.613, 4.44, -5.359], [-3.078, 7.102, -5.352], [1.538, 4.443, -5.352], [-1.541, 4.439, -5.352], [1.538, 0.886, -4.718], [-3.078, 3.553, -4.718], [-1.538, 6.216, -4.721], [3.076, 3.552, -4.719], [-0.0, 3.552, -4.719], [1.538, 0.888, -2.832], [-3.076, 3.552, -2.832], [-1.538, 6.215, -2.832], [3.076, 3.552, -2.832], [0.0, 3.552, -2.832], [-3.076, 5.327, -2.209], [-1.538, 2.664, -2.209], [0.0, 5.327, -2.209], [0.0, 0.0, -2.209], [1.538, 2.664, -2.209], [-3.076, 5.327, -0.315], [-1.538, 2.664, -0.315], [0.0, 5.327, -0.315], [0.0, 0.0, -0.315], [1.538, 2.664, -0.315], [1.538, 0.888, 0.315], [-3.076, 3.552, 0.315], [-1.538, 6.215, 0.315], [3.076, 3.552, 0.315], [0.0, 3.552, 0.315], [1.538, 0.888, 2.203], [-3.076, 3.552, 2.203], [-1.538, 6.215, 2.203], [3.076, 3.552, 2.203], [0.0, 3.552, 2.203], [0.0, 1.776, 2.826], [-4.614, 4.44, 2.826], [-3.076, 7.103, 2.826], [1.538, 4.44, 2.826], [-1.538, 4.44, 2.826], [-0.01, 1.774, 4.724], [-4.619, 4.442, 4.714], [-3.081, 7.105, 4.73], [1.545, 4.433, 4.724], [-1.534, 4.438, 4.712], [1.522, 0.89, 5.361], [-3.079, 3.557, 5.326], [-1.539, 6.213, 5.347], [3.081, 3.54, 5.397], [0.007, 3.55, 5.34], [-3.07, 3.551, 7.198], [-1.543, 6.208, 7.227], [-0.023, 3.551, 7.224], [1.512, 0.89, 7.25], [3.085, 3.569, 7.328], [-1.538, 2.696, 7.823], [-3.099, 5.351, 7.825], [0.005, 5.314, 7.816], [1.514, 2.672, 7.901], [-1.528, 7.941, 7.958], [-3.318, 5.287, 9.687], [0.112, 5.439, 9.685], [1.406, 2.751, 9.758], [-1.856, 3.065, 9.759], [-1.112, 7.559, 9.817], [-1.652, 5.552, 11.258], [1.392, 1.107, 11.32], [1.352, 4.357, 11.392], [3.45, 2.78, 11.613], [-0.689, 2.808, 11.838], [-3.887, 4.095, 11.939], [-3.354, 5.976, 13.601], [1.316, 2.707, 13.582], [-1.098, 7.261, 13.648], [-0.062, 4.879, 13.606], [-2.318, 3.548, 13.738], [-1.025, 1.35, 13.817], [0.93, 1.018, 15.552], [-1.703, 5.41, 15.561], [1.707, 4.412, 15.574], [-4.01, 4.081, 15.692], [-0.611, 3.102, 15.68], [3.247, 2.323, 15.701], [-0.973, 1.395, 17.598], [-3.516, 5.837, 17.546], [0.041, 4.938, 17.528], [1.331, 2.717, 17.515], [-1.204, 7.175, 17.569], [-2.266, 3.608, 17.591], [-0.387, 3.207, 19.398], [3.086, 2.254, 19.393], [-4.072, 4.043, 19.4], [0.794, 0.933, 19.568], [-1.754, 5.377, 19.572], [1.893, 4.526, 19.573], [-0.958, 1.399, 21.452], [-3.551, 5.82, 21.45], [0.055, 4.947, 21.453], [1.345, 2.73, 21.453], [-1.242, 7.157, 21.453], [-2.251, 3.611, 21.452], [-0.459, 3.171, 23.344], [3.143, 2.287, 23.34], [-4.066, 4.043, 23.343], [0.847, 0.964, 23.507], [-1.77, 5.374, 23.505], [1.847, 4.494, 23.505], [-2.233, 3.62, 25.35], [1.327, 2.726, 25.36], [-1.246, 7.149, 25.324], [0.071, 4.956, 25.348], [-0.987, 1.387, 25.335], [-3.543, 5.822, 25.364]]}}], "notes_on_the_results": {"notes": ["the search could add or remove atoms at the chemical potentials given, as if from a reservoir, and the interface energy includes what that gained; had the two crystals been their only source, with pure elements left over, the same cells would give 1.58 J/m², or less if those elements reacted in turn"]}, "run_times": ["structure search with the learned potential PET-MAD (145 atoms): 1,180 s on 16 vCPUs (AMD EPYC).", "r²SCAN relaxation in our DFT code (145 atoms): 214 s on 16 vCPUs (AMD EPYC).", "r²SCAN single point in our DFT code (145 atoms): 797 s on 16 vCPUs (AMD EPYC)."]}